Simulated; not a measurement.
{"material": "amorphous B₂Ca₂O₅ on 4H-SiC", "family": "amorphous insulators on GaN and silicon carbide", "design": {"channel": "4H-SiC", "host": "B", "guest": "Ca", "share": 0.5, "nitrogen": 0}, "what": "one periodic stack of amorphous B₂Ca₂O₅ and 4H-SiC(0001), with two interfaces", "formula": "Ca26B26C120H24O77Si120", "method": "Quenched from the melt with the learned potential PET-MAD, and partly relaxed in r²SCAN with the channel's inner planes held. The barriers use this stack's line-up, HSE06 edges for the channel, and dielectric-dependent PBE0 edges for the vibrating glass. The channel is two mirrored halves, whose backs are capped with hydrogen and face each other across a gap.", "check_against_measurements": {"summary": "Barriers for holes were compared with 18 photoemission values from three groups, mostly of simple oxides on GaN. A change of insulator within one group's values was 0.63 eV off, against 1.03 eV for predicting no change, but among the metal oxides alone it was hardly better than predicting no change. Barriers for electrons failed the same check (1.6 eV off, no better than no change), and oxynitrides, the interface's own dipole and the other properties are unchecked.", "properties": {"barrier for holes": {"bar": "missed, with an error in a change of 0.63 eV, where 0.5 was allowed and predicting no change gives 1.03", "least_change_taken_as_resolved": "0.65 eV"}}, "failed": {"barrier for electrons": "an error in a change of 1.63 eV, against a bar of 0.50 and 1.60 for predicting no change"}}, "known_limit": "Against 12 measured cases on GaN and SiC, ten of this method's conduction edges were within about 0.8 eV, as often high as low. MgO's was about 3 eV too low, and that of an oxide of Al and Ti 1.5 eV too high. So a change in the barrier for electrons between insulators was no better than predicting none.", "caveats": ["By our own rule, a cell is partly crystallised if its cations' strongest Bragg peak is over half a perfect crystal's. Glassy ones have 0.15 to 0.4 of it, and some lie between.", "The hybrid's gaps of these glasses can miss those of real films by about 2 eV either way. Silica's is 9.9 eV against a measured 8.9 (Afanas'ev and Stesmans, 2000), and MgO's barriers on GaN are 2.3 eV for holes and 0.1 for electrons, against a measured 1.2 and 2.8 (Supardan and colleagues, 2019)."], "quench_ps": 13.8, "partly_crystallised": false, "strongest_bragg_peak_of_the_cations": 0.143, "barriers_ev": {"electrons": -0.522, "holes": 4.634}, "r2scan_gap_at_one_k_point_ev": 1.306, "largest_force_left_ev_angstrom": 0.2, "structure_from_learned_potential": {"lattice_angstrom": [[9.228, 5.328, 0.0], [-9.228, 5.328, 0.0], [0.0, 0.0, 51.405]], "sites_fractional": [["Si", 0.001, 0.4983, 0.5353], ["Si", 0.1698, 0.8386, 0.5332], ["Si", 0.9987, 0.0044, 0.5344], ["Si", 0.1783, 0.3359, 0.5335], ["Si", 0.3303, 0.6674, 0.5338], ["Si", 0.331, 0.1623, 0.531], ["Si", 0.5034, 0.5047, 0.5344], ["Si", 0.6625, 0.8338, 0.5342], ["Si", 0.4951, 0.9979, 0.5305], ["Si", 0.659, 0.3277, 0.5348], ["Si", 0.8348, 0.6711, 0.5345], ["Si", 0.8262, 0.1629, 0.5343], ["C", 0.1631, 0.6672, 0.5217], ["C", 0.3311, 0.9984, 0.5185], ["C", 0.1659, 0.1652, 0.5204], ["C", 0.3375, 0.5049, 0.5208], ["C", 0.4975, 0.8323, 0.5205], ["C", 0.498, 0.3339, 0.5213], ["C", 0.6688, 0.6696, 0.5213], ["C", 0.8308, 0.9999, 0.5214], ["C", 0.664, 0.1665, 0.5207], ["C", 0.8312, 0.4981, 0.5231], ["C", 0.0015, 0.837, 0.5219], ["C", 0.0013, 0.3315, 0.5227], ["Si", 0.1656, 0.6665, 0.4847], ["Si", 0.3324, 0.9993, 0.483], ["Si", 0.166, 0.1662, 0.4841], ["Si", 0.3343, 0.501, 0.4845], ["Si", 0.4997, 0.8325, 0.4841], ["Si", 0.5, 0.334, 0.4845], ["Si", 0.667, 0.6672, 0.4847], ["Si", 0.8329, 0.9999, 0.4847], ["Si", 0.6667, 0.1672, 0.4842], ["Si", 0.8328, 0.4995, 0.4853], ["Si", 0.0002, 0.8341, 0.4848], ["Si", 0.0003, 0.333, 0.4852], ["C", 0.1667, 0.5, 0.472], ["C", 0.3333, 0.8333, 0.472], ["C", 0.1667, 1.0, 0.472], ["C", 0.3333, 0.3333, 0.472], ["C", 0.5, 0.6667, 0.472], ["C", 0.5, 0.1667, 0.472], ["C", 0.6667, 0.5, 0.472], ["C", 0.8333, 0.8333, 0.472], ["C", 0.6667, 1.0, 0.472], ["C", 0.8333, 0.3333, 0.472], ["C", 0.0, 0.6667, 0.472], ["C", 0.0, 0.1667, 0.472], ["Si", 0.1667, 0.5, 0.4351], ["Si", 0.3333, 0.8333, 0.4351], ["Si", 0.1667, 1.0, 0.4351], ["Si", 0.3333, 0.3333, 0.4351], ["Si", 0.5, 0.6667, 0.4351], ["Si", 0.5, 0.1667, 0.4351], ["Si", 0.6667, 0.5, 0.4351], ["Si", 0.8333, 0.8333, 0.4351], ["Si", 0.6667, 1.0, 0.4351], ["Si", 0.8333, 0.3333, 0.4351], ["Si", 0.0, 0.6667, 0.4351], ["Si", 0.0, 0.1667, 0.4351], ["C", 0.1667, 0.6667, 0.4229], ["C", 0.3333, 0.0, 0.4229], ["C", 0.1667, 0.1667, 0.4229], ["C", 0.3333, 0.5, 0.4229], ["C", 0.5, 0.8333, 0.4229], ["C", 0.5, 0.3333, 0.4229], ["C", 0.6667, 0.6667, 0.4229], ["C", 0.8333, 0.0, 0.4229], ["C", 0.6667, 0.1667, 0.4229], ["C", 0.8333, 0.5, 0.4229], ["C", 0.0, 0.8333, 0.4229], ["C", 0.0, 0.3333, 0.4229], ["Si", 0.1667, 0.6667, 0.3862], ["Si", 0.3333, 0.0, 0.3862], ["Si", 0.1667, 0.1667, 0.3862], ["Si", 0.3333, 0.5, 0.3862], ["Si", 0.5, 0.8333, 0.3862], ["Si", 0.5, 0.3333, 0.3862], ["Si", 0.6667, 0.6667, 0.3862], ["Si", 0.8333, 0.0, 0.3862], ["Si", 0.6667, 0.1667, 0.3862], ["Si", 0.8333, 0.5, 0.3862], ["Si", 0.0, 0.8333, 0.3862], ["Si", 0.0, 0.3333, 0.3862], ["C", 1.0, 0.5, 0.374], ["C", 0.1667, 0.8333, 0.374], ["C", 0.0, 0.0, 0.374], ["C", 0.1667, 0.3333, 0.374], ["C", 0.3333, 0.6667, 0.374], ["C", 0.3333, 0.1667, 0.374], ["C", 0.5, 0.5, 0.374], ["C", 0.6667, 0.8333, 0.374], ["C", 0.5, 1.0, 0.374], ["C", 0.6667, 0.3333, 0.374], ["C", 0.8333, 0.6667, 0.374], ["C", 0.8333, 0.1667, 0.374], ["Si", 1.0, 0.5, 0.3372], ["Si", 0.1667, 0.8333, 0.3372], ["Si", 0.0, 0.0, 0.3372], ["Si", 0.1667, 0.3333, 0.3372], ["Si", 0.3333, 0.6667, 0.3372], ["Si", 0.3333, 0.1667, 0.3372], ["Si", 0.5, 0.5, 0.3372], ["Si", 0.6667, 0.8333, 0.3372], ["Si", 0.5, 1.0, 0.3372], ["Si", 0.6667, 0.3333, 0.3372], ["Si", 0.8333, 0.6667, 0.3372], ["Si", 0.8333, 0.1667, 0.3372], ["C", 0.1667, 0.6667, 0.3249], ["C", 0.3333, 0.0, 0.3249], ["C", 0.1667, 0.1667, 0.3249], ["C", 0.3333, 0.5, 0.3249], ["C", 0.5, 0.8333, 0.3249], ["C", 0.5, 0.3333, 0.3249], ["C", 0.6667, 0.6667, 0.3249], ["C", 0.8333, 0.0, 0.3249], ["C", 0.6667, 0.1667, 0.3249], ["C", 0.8333, 0.5, 0.3249], ["C", 0.0, 0.8333, 0.3249], ["C", 0.0, 0.3333, 0.3249], ["H", 0.1667, 0.6667, 0.3041], ["H", 0.3333, 0.0, 0.3041], ["H", 0.1667, 0.1667, 0.3041], ["H", 0.3333, 0.5, 0.3041], ["H", 0.5, 0.8333, 0.3041], ["H", 0.5, 0.3333, 0.3041], ["H", 0.6667, 0.6667, 0.3041], ["H", 0.8333, 0.0, 0.3041], ["H", 0.6667, 0.1667, 0.3041], ["H", 0.8333, 0.5, 0.3041], ["H", 0.0, 0.8333, 0.3041], ["H", 0.0, 0.3333, 0.3041], ["Si", 0.0014, 0.5092, 0.9992], ["Si", 0.1634, 0.8316, 0.0011], ["Si", 0.0074, 0.0036, 0.9993], ["Si", 0.1631, 0.333, 0.0002], ["Si", 0.3347, 0.6683, 0.9979], ["Si", 0.3374, 0.1718, 0.0027], ["Si", 0.5007, 0.4954, 0.0002], ["Si", 0.6708, 0.8343, 0.9983], ["Si", 0.4974, 0.9986, 0.9974], ["Si", 0.6635, 0.3357, 0.001], ["Si", 0.8371, 0.6676, 0.0012], ["Si", 0.8393, 0.172, 0.999], ["C", 0.1696, 0.6681, 0.0126], ["C", 0.3329, 0.9999, 0.0119], ["C", 0.1681, 0.1702, 0.013], ["C", 0.3335, 0.4997, 0.0109], ["C", 0.5025, 0.8348, 0.0109], ["C", 0.5021, 0.3355, 0.0148], ["C", 0.6672, 0.6657, 0.0116], ["C", 0.8376, 0.0037, 0.011], ["C", 0.6679, 0.167, 0.0104], ["C", 0.8328, 0.4995, 0.0128], ["C", 0.0002, 0.8359, 0.0134], ["C", 0.0007, 0.3395, 0.0118], ["Si", 0.1675, 0.6666, 0.0488], ["Si", 0.3334, 0.9993, 0.0488], ["Si", 0.1665, 0.1672, 0.0493], ["Si", 0.3333, 0.5001, 0.0483], ["Si", 0.5003, 0.8337, 0.048], ["Si", 0.5007, 0.3343, 0.0501], ["Si", 0.6666, 0.6665, 0.0486], ["Si", 0.8338, 0.0005, 0.0482], ["Si", 0.6668, 0.1661, 0.0482], ["Si", 0.8333, 0.4998, 0.0492], ["Si", 1.0, 0.8341, 0.0493], ["Si", 1.0, 0.3348, 0.0487], ["C", 0.1667, 0.5, 0.0611], ["C", 0.3333, 0.8333, 0.0611], ["C", 0.1667, 1.0, 0.0611], ["C", 0.3333, 0.3333, 0.0611], ["C", 0.5, 0.6667, 0.0611], ["C", 0.5, 0.1667, 0.0611], ["C", 0.6667, 0.5, 0.0611], ["C", 0.8333, 0.8333, 0.0611], ["C", 0.6667, 1.0, 0.0611], ["C", 0.8333, 0.3333, 0.0611], ["C", 0.0, 0.6667, 0.0611], ["C", 0.0, 0.1667, 0.0611], ["Si", 0.1667, 0.5, 0.098], ["Si", 0.3333, 0.8333, 0.098], ["Si", 0.1667, 1.0, 0.098], ["Si", 0.3333, 0.3333, 0.098], ["Si", 0.5, 0.6667, 0.098], ["Si", 0.5, 0.1667, 0.098], ["Si", 0.6667, 0.5, 0.098], ["Si", 0.8333, 0.8333, 0.098], ["Si", 0.6667, 1.0, 0.098], ["Si", 0.8333, 0.3333, 0.098], ["Si", 0.0, 0.6667, 0.098], ["Si", 0.0, 0.1667, 0.098], ["C", 0.1667, 0.6667, 0.1102], ["C", 0.3333, 0.0, 0.1102], ["C", 0.1667, 0.1667, 0.1102], ["C", 0.3333, 0.5, 0.1102], ["C", 0.5, 0.8333, 0.1102], ["C", 0.5, 0.3333, 0.1102], ["C", 0.6667, 0.6667, 0.1102], ["C", 0.8333, 0.0, 0.1102], ["C", 0.6667, 0.1667, 0.1102], ["C", 0.8333, 0.5, 0.1102], ["C", 0.0, 0.8333, 0.1102], ["C", 0.0, 0.3333, 0.1102], ["Si", 0.1667, 0.6667, 0.147], ["Si", 0.3333, 0.0, 0.147], ["Si", 0.1667, 0.1667, 0.147], ["Si", 0.3333, 0.5, 0.147], ["Si", 0.5, 0.8333, 0.147], ["Si", 0.5, 0.3333, 0.147], ["Si", 0.6667, 0.6667, 0.147], ["Si", 0.8333, 0.0, 0.147], ["Si", 0.6667, 0.1667, 0.147], ["Si", 0.8333, 0.5, 0.147], ["Si", 0.0, 0.8333, 0.147], ["Si", 0.0, 0.3333, 0.147], ["C", 1.0, 0.5, 0.1591], ["C", 0.1667, 0.8333, 0.1591], ["C", 0.0, 0.0, 0.1591], ["C", 0.1667, 0.3333, 0.1591], ["C", 0.3333, 0.6667, 0.1591], ["C", 0.3333, 0.1667, 0.1591], ["C", 0.5, 0.5, 0.1591], ["C", 0.6667, 0.8333, 0.1591], ["C", 0.5, 1.0, 0.1591], ["C", 0.6667, 0.3333, 0.1591], ["C", 0.8333, 0.6667, 0.1591], ["C", 0.8333, 0.1667, 0.1591], ["Si", 1.0, 0.5, 0.1959], ["Si", 0.1667, 0.8333, 0.1959], ["Si", 0.0, 0.0, 0.1959], ["Si", 0.1667, 0.3333, 0.1959], ["Si", 0.3333, 0.6667, 0.1959], ["Si", 0.3333, 0.1667, 0.1959], ["Si", 0.5, 0.5, 0.1959], ["Si", 0.6667, 0.8333, 0.1959], ["Si", 0.5, 1.0, 0.1959], ["Si", 0.6667, 0.3333, 0.1959], ["Si", 0.8333, 0.6667, 0.1959], ["Si", 0.8333, 0.1667, 0.1959], ["C", 0.1667, 0.6667, 0.2082], ["C", 0.3333, 0.0, 0.2082], ["C", 0.1667, 0.1667, 0.2082], ["C", 0.3333, 0.5, 0.2082], ["C", 0.5, 0.8333, 0.2082], ["C", 0.5, 0.3333, 0.2082], ["C", 0.6667, 0.6667, 0.2082], ["C", 0.8333, 0.0, 0.2082], ["C", 0.6667, 0.1667, 0.2082], ["C", 0.8333, 0.5, 0.2082], ["C", 0.0, 0.8333, 0.2082], ["C", 0.0, 0.3333, 0.2082], ["H", 0.1667, 0.6667, 0.229], ["H", 0.3333, 0.0, 0.229], ["H", 0.1667, 0.1667, 0.229], ["H", 0.3333, 0.5, 0.229], ["H", 0.5, 0.8333, 0.229], ["H", 0.5, 0.3333, 0.229], ["H", 0.6667, 0.6667, 0.229], ["H", 0.8333, 0.0, 0.229], ["H", 0.6667, 0.1667, 0.229], ["H", 0.8333, 0.5, 0.229], ["H", 0.0, 0.8333, 0.229], ["H", 0.0, 0.3333, 0.229], ["O", 0.4926, 0.9613, 0.8786], ["O", 0.7862, 0.3101, 0.6221], ["Ca", 0.5366, 0.9674, 0.8348], ["O", 0.0054, 0.4955, 0.5676], ["Ca", 0.4445, 0.3244, 0.5918], ["B", 0.9337, 0.7703, 0.8262], ["Ca", 0.8442, 0.4517, 0.8332], ["Ca", 0.1284, 0.1606, 0.6578], ["O", 0.3322, 0.9816, 0.8506], ["B", 0.0895, 0.1904, 0.804], ["O", 0.5159, 0.5119, 0.5659], ["O", 0.0302, 0.0145, 0.968], ["O", 0.1723, 0.8479, 0.693], ["Ca", 0.2306, 0.464, 0.7539], ["O", 0.2286, 0.0792, 0.7684], ["O", 0.2603, 0.0991, 0.6808], ["B", 0.6116, 0.8278, 0.6445], ["O", 0.1362, 0.8069, 0.9698], ["O", 0.6521, 0.7666, 0.6259], ["O", 0.6419, 0.3124, 0.5668], ["O", 0.8649, 0.6699, 0.9698], ["O", 0.3384, 0.7243, 0.6271], ["Ca", 0.922, 0.6634, 0.771], ["B", 1.0, 0.2373, 0.9537], ["Ca", 0.38, 0.2893, 0.7073], ["B", 0.9048, 0.8617, 0.6483], ["O", 0.4979, 0.4676, 0.9681], ["B", 0.761, 0.8519, 0.8974], ["O", 0.3363, 0.6672, 0.9665], ["O", 0.2056, 0.2332, 0.6166], ["O", 0.3695, 0.0322, 0.6001], ["O", 0.6317, 0.3354, 0.9695], ["O", 0.2063, 0.3331, 0.5642], ["B", 0.3341, 0.7281, 0.8106], ["O", 0.0107, 0.577, 0.8043], ["O", 0.3936, 0.7042, 0.8319], ["O", 0.3234, 0.3157, 0.7476], ["O", 0.6498, 0.8317, 0.5657], ["O", 0.8196, 0.4818, 0.6555], ["B", 0.262, 0.5059, 0.688], ["Ca", 0.0168, 0.2817, 0.5849], ["O", 0.2026, 0.8708, 0.5657], ["O", 0.3612, 0.2022, 0.9717], ["O", 0.6879, 0.9762, 0.6497], ["O", 0.6925, 0.7288, 0.9109], ["Ca", 0.8706, 0.8365, 0.9428], ["O", 0.4754, 0.2971, 0.9325], ["B", 0.8285, 0.0395, 0.6592], ["B", 0.9202, 0.2307, 0.8329], ["B", 0.7179, 0.5485, 0.7131], ["O", 0.7787, 0.1992, 0.8356], ["O", 0.2396, 0.5929, 0.7954], ["B", 0.2355, 0.2122, 0.7641], ["O", 0.4694, 0.9963, 0.5621], ["O", 0.9218, 0.181, 0.6612], ["Ca", 0.1524, 0.0255, 0.5963], ["O", 0.9616, 0.1894, 0.8099], ["B", 0.206, 0.9802, 0.7474], ["O", 0.6269, 0.4079, 0.625], ["B", 0.2291, 0.9874, 0.6974], ["B", 0.2496, 0.3799, 0.6186], ["Ca", 0.2867, 0.8089, 0.9381], ["B", 0.8947, 0.6226, 0.6434], ["Ca", 0.5111, 0.6616, 0.941], ["O", 0.0243, 0.3107, 0.8514], ["O", 0.2698, 0.0463, 0.7242], ["B", 0.5476, 0.8966, 0.8952], ["O", 0.3543, 0.8576, 0.8028], ["Ca", 0.2624, 0.45, 0.8298], ["O", 0.1463, 0.4208, 0.6185], ["B", 0.5833, 0.4937, 0.8031], ["Ca", 0.8177, 0.8409, 0.5906], ["Ca", 0.1321, 0.6832, 0.7205], ["Ca", 0.2344, 0.9905, 0.8116], ["B", 0.9969, 0.6704, 0.9583], ["O", 0.7816, 0.259, 0.904], ["O", 0.9794, 0.6402, 0.6231], ["O", 0.2358, 0.5343, 0.7127], ["O", 0.395, 0.4732, 0.621], ["Ca", 0.4706, 0.6603, 0.5919], ["O", 0.996, 0.0128, 0.5662], ["O", 0.9982, 0.5393, 0.9678], ["O", 0.3314, 0.133, 0.5627], ["O", 0.8659, 0.4891, 0.8786], ["Ca", 0.9965, 0.4112, 0.6481], ["O", 0.8666, 0.1918, 0.9663], ["B", 0.1031, 0.5744, 0.7866], ["O", 0.3211, 0.6705, 0.5651], ["O", 0.8454, 0.6844, 0.5662], ["Ca", 0.9189, 0.1519, 0.8881], ["O", 0.6837, 0.8235, 0.9672], ["O", 0.4597, 0.4765, 0.8068], ["O", 0.2915, 0.3996, 0.6809], ["O", 0.137, 0.2387, 0.778], ["O", 0.8059, 0.1551, 0.5659], ["O", 0.1778, 0.1768, 0.8206], ["O", 0.0734, 0.5521, 0.7608], ["O", 0.9781, 0.8396, 0.8052], ["Ca", 0.9965, 0.7514, 0.8906], ["Ca", 0.2135, 0.1791, 0.9402], ["B", 0.3454, 0.94, 0.8749], ["O", 0.6085, 0.4927, 0.6981], ["B", 0.3535, 0.6823, 0.6504], ["O", 0.9106, 0.9295, 0.8956], ["O", 0.8749, 0.9396, 0.6668], ["O", 0.6885, 0.9257, 0.8871], ["O", 0.1328, 0.3116, 0.9679], ["O", 0.2471, 0.8838, 0.8944], ["B", 0.7338, 0.3873, 0.6342], ["B", 0.4951, 0.3307, 0.9587], ["B", 0.3515, 0.008, 0.5733], ["O", 0.9816, 0.9302, 0.6273], ["Ca", 0.6265, 0.1212, 0.5938], ["O", 0.1275, 0.8386, 0.752], ["O", 0.8196, 0.5957, 0.7295], ["O", 0.8555, 0.7167, 0.6546], ["O", 0.7096, 0.5103, 0.8007], ["O", 0.4833, 0.8273, 0.9167], ["B", 0.8233, 0.3755, 0.8917], ["O", 0.0144, 0.2099, 0.9286], ["O", 0.4852, 0.9991, 0.966], ["Ca", 0.8197, 0.4966, 0.5873], ["O", 0.242, 0.5869, 0.6675], ["Ca", 0.6155, 0.1797, 0.9388], ["Ca", 0.1799, 0.6865, 0.5951], ["Ca", 0.5623, 0.545, 0.6525], ["O", 0.8984, 0.7017, 0.8473], ["O", 0.4958, 0.7356, 0.661], ["O", 0.0049, 0.6992, 0.9316]]}, "structure_after_r2scan": {"lattice_angstrom": [[9.228, 5.328, 0.0], [-9.228, 5.328, 0.0], [0.0, 0.0, 51.405]], "sites_fractional": [["Si", 0.0026, 0.5023, 0.5345], ["Si", 0.1693, 0.8388, 0.5313], ["Si", 0.9992, 0.0025, 0.5337], ["Si", 0.1765, 0.334, 0.5343], ["Si", 0.33, 0.6673, 0.5334], ["Si", 0.3327, 0.1625, 0.5312], ["Si", 0.5031, 0.5033, 0.5338], ["Si", 0.6614, 0.8332, 0.5336], ["Si", 0.4963, 0.9978, 0.5297], ["Si", 0.6614, 0.3281, 0.5342], ["Si", 0.8339, 0.6723, 0.5336], ["Si", 0.8299, 0.1636, 0.5343], ["C", 0.1643, 0.668, 0.521], ["C", 0.3329, 0.0001, 0.5182], ["C", 0.1672, 0.1656, 0.5208], ["C", 0.336, 0.5029, 0.5212], ["C", 0.4971, 0.8317, 0.5202], ["C", 0.4991, 0.3333, 0.5214], ["C", 0.6674, 0.6692, 0.521], ["C", 0.8313, 0.9996, 0.5215], ["C", 0.6663, 0.1664, 0.5208], ["C", 0.8317, 0.4993, 0.5229], ["C", 0.0008, 0.8361, 0.521], ["C", 0.0023, 0.3332, 0.523], ["Si", 0.1659, 0.6665, 0.4842], ["Si", 0.3328, 0.9998, 0.4827], ["Si", 0.1665, 0.1664, 0.4842], ["Si", 0.3339, 0.5006, 0.4846], ["Si", 0.4995, 0.8323, 0.4839], ["Si", 0.5, 0.3336, 0.4843], ["Si", 0.6667, 0.6672, 0.4844], ["Si", 0.8329, 0.9998, 0.4846], ["Si", 0.6672, 0.167, 0.4841], ["Si", 0.8328, 0.4996, 0.485], ["Si", 0.9999, 0.8338, 0.4842], ["Si", 0.0006, 0.3332, 0.4851], ["C", 0.1667, 0.5, 0.472], ["C", 0.3333, 0.8333, 0.472], ["C", 0.1667, 1.0, 0.472], ["C", 0.3333, 0.3333, 0.472], ["C", 0.5, 0.6667, 0.472], ["C", 0.5, 0.1667, 0.472], ["C", 0.6667, 0.5, 0.472], ["C", 0.8333, 0.8333, 0.472], ["C", 0.6667, 1.0, 0.472], ["C", 0.8333, 0.3333, 0.472], ["C", 0.0, 0.6667, 0.472], ["C", 0.0, 0.1667, 0.472], ["Si", 0.1667, 0.5, 0.4351], ["Si", 0.3333, 0.8333, 0.4351], ["Si", 0.1667, 1.0, 0.4351], ["Si", 0.3333, 0.3333, 0.4351], ["Si", 0.5, 0.6667, 0.4351], ["Si", 0.5, 0.1667, 0.4351], ["Si", 0.6667, 0.5, 0.4351], ["Si", 0.8333, 0.8333, 0.4351], ["Si", 0.6667, 1.0, 0.4351], ["Si", 0.8333, 0.3333, 0.4351], ["Si", 0.0, 0.6667, 0.4351], ["Si", 0.0, 0.1667, 0.4351], ["C", 0.1667, 0.6667, 0.4229], ["C", 0.3333, 0.0, 0.4229], ["C", 0.1667, 0.1667, 0.4229], ["C", 0.3333, 0.5, 0.4229], ["C", 0.5, 0.8333, 0.4229], ["C", 0.5, 0.3333, 0.4229], ["C", 0.6667, 0.6667, 0.4229], ["C", 0.8333, 0.0, 0.4229], ["C", 0.6667, 0.1667, 0.4229], ["C", 0.8333, 0.5, 0.4229], ["C", 0.0, 0.8333, 0.4229], ["C", 0.0, 0.3333, 0.4229], ["Si", 0.1667, 0.6667, 0.3862], ["Si", 0.3333, 0.0, 0.3862], ["Si", 0.1667, 0.1667, 0.3862], ["Si", 0.3333, 0.5, 0.3862], ["Si", 0.5, 0.8333, 0.3862], ["Si", 0.5, 0.3333, 0.3862], ["Si", 0.6667, 0.6667, 0.3862], ["Si", 0.8333, 0.0, 0.3862], ["Si", 0.6667, 0.1667, 0.3862], ["Si", 0.8333, 0.5, 0.3862], ["Si", 0.0, 0.8333, 0.3862], ["Si", 0.0, 0.3333, 0.3862], ["C", 1.0, 0.5, 0.374], ["C", 0.1667, 0.8333, 0.374], ["C", 0.0, 0.0, 0.374], ["C", 0.1667, 0.3333, 0.374], ["C", 0.3333, 0.6667, 0.374], ["C", 0.3333, 0.1667, 0.374], ["C", 0.5, 0.5, 0.374], ["C", 0.6667, 0.8333, 0.374], ["C", 0.5, 1.0, 0.374], ["C", 0.6667, 0.3333, 0.374], ["C", 0.8333, 0.6667, 0.374], ["C", 0.8333, 0.1667, 0.374], ["Si", 1.0, 0.5, 0.3372], ["Si", 0.1667, 0.8333, 0.3372], ["Si", 0.0, 0.0, 0.3372], ["Si", 0.1667, 0.3333, 0.3372], ["Si", 0.3333, 0.6667, 0.3372], ["Si", 0.3333, 0.1667, 0.3372], ["Si", 0.5, 0.5, 0.3372], ["Si", 0.6667, 0.8333, 0.3372], ["Si", 0.5, 1.0, 0.3372], ["Si", 0.6667, 0.3333, 0.3372], ["Si", 0.8333, 0.6667, 0.3372], ["Si", 0.8333, 0.1667, 0.3372], ["C", 0.1667, 0.6667, 0.3249], ["C", 0.3333, 0.0, 0.3249], ["C", 0.1667, 0.1667, 0.3249], ["C", 0.3333, 0.5, 0.3249], ["C", 0.5, 0.8333, 0.3249], ["C", 0.5, 0.3333, 0.3249], ["C", 0.6667, 0.6667, 0.3249], ["C", 0.8333, 0.0, 0.3249], ["C", 0.6667, 0.1667, 0.3249], ["C", 0.8333, 0.5, 0.3249], ["C", 0.0, 0.8333, 0.3249], ["C", 0.0, 0.3333, 0.3249], ["H", 0.1667, 0.6667, 0.3041], ["H", 0.3333, 0.0, 0.3041], ["H", 0.1667, 0.1667, 0.3041], ["H", 0.3333, 0.5, 0.3041], ["H", 0.5, 0.8333, 0.3041], ["H", 0.5, 0.3333, 0.3041], ["H", 0.6667, 0.6667, 0.3041], ["H", 0.8333, 0.0, 0.3041], ["H", 0.6667, 0.1667, 0.3041], ["H", 0.8333, 0.5, 0.3041], ["H", 0.0, 0.8333, 0.3041], ["H", 0.0, 0.3333, 0.3041], ["Si", 0.9995, 0.5064, 0.9995], ["Si", 0.1611, 0.8293, 0.0013], ["Si", 0.0045, 0.001, 0.9995], ["Si", 0.1611, 0.3309, 0.0002], ["Si", 0.3324, 0.6656, 0.9984], ["Si", 0.3355, 0.1692, 0.0027], ["Si", 0.4979, 0.4934, 0.0008], ["Si", 0.6672, 0.8314, 0.9982], ["Si", 0.4951, 0.9958, 0.9972], ["Si", 0.6618, 0.3345, 0.001], ["Si", 0.8348, 0.6649, 0.0016], ["Si", 0.8368, 0.1696, 0.9991], ["C", 0.1678, 0.6662, 0.0126], ["C", 0.3312, 0.9979, 0.0116], ["C", 0.1665, 0.168, 0.0126], ["C", 0.3311, 0.4975, 0.011], ["C", 0.5004, 0.8329, 0.0108], ["C", 0.4999, 0.3332, 0.0147], ["C", 0.6653, 0.6641, 0.0115], ["C", 0.8346, 0.001, 0.0107], ["C", 0.6657, 0.1654, 0.0099], ["C", 0.8311, 0.4974, 0.0129], ["C", 0.9982, 0.8339, 0.0133], ["C", 0.9988, 0.3371, 0.0116], ["Si", 0.1671, 0.6663, 0.0489], ["Si", 0.333, 0.9988, 0.0488], ["Si", 0.1663, 0.1668, 0.0492], ["Si", 0.3326, 0.4995, 0.0485], ["Si", 0.5, 0.8335, 0.048], ["Si", 0.5003, 0.3339, 0.0502], ["Si", 0.6663, 0.6662, 0.0487], ["Si", 0.8332, 0.9999, 0.0482], ["Si", 0.6665, 0.1658, 0.0482], ["Si", 0.8329, 0.4992, 0.0493], ["Si", 0.9996, 0.8338, 0.0494], ["Si", 0.9998, 0.3345, 0.0488], ["C", 0.1667, 0.5, 0.0611], ["C", 0.3333, 0.8333, 0.0611], ["C", 0.1667, 1.0, 0.0611], ["C", 0.3333, 0.3333, 0.0611], ["C", 0.5, 0.6667, 0.0611], ["C", 0.5, 0.1667, 0.0611], ["C", 0.6667, 0.5, 0.0611], ["C", 0.8333, 0.8333, 0.0611], ["C", 0.6667, 1.0, 0.0611], ["C", 0.8333, 0.3333, 0.0611], ["C", 0.0, 0.6667, 0.0611], ["C", 0.0, 0.1667, 0.0611], ["Si", 0.1667, 0.5, 0.098], ["Si", 0.3333, 0.8333, 0.098], ["Si", 0.1667, 1.0, 0.098], ["Si", 0.3333, 0.3333, 0.098], ["Si", 0.5, 0.6667, 0.098], ["Si", 0.5, 0.1667, 0.098], ["Si", 0.6667, 0.5, 0.098], ["Si", 0.8333, 0.8333, 0.098], ["Si", 0.6667, 1.0, 0.098], ["Si", 0.8333, 0.3333, 0.098], ["Si", 0.0, 0.6667, 0.098], ["Si", 0.0, 0.1667, 0.098], ["C", 0.1667, 0.6667, 0.1102], ["C", 0.3333, 0.0, 0.1102], ["C", 0.1667, 0.1667, 0.1102], ["C", 0.3333, 0.5, 0.1102], ["C", 0.5, 0.8333, 0.1102], ["C", 0.5, 0.3333, 0.1102], ["C", 0.6667, 0.6667, 0.1102], ["C", 0.8333, 0.0, 0.1102], ["C", 0.6667, 0.1667, 0.1102], ["C", 0.8333, 0.5, 0.1102], ["C", 0.0, 0.8333, 0.1102], ["C", 0.0, 0.3333, 0.1102], ["Si", 0.1667, 0.6667, 0.147], ["Si", 0.3333, 0.0, 0.147], ["Si", 0.1667, 0.1667, 0.147], ["Si", 0.3333, 0.5, 0.147], ["Si", 0.5, 0.8333, 0.147], ["Si", 0.5, 0.3333, 0.147], ["Si", 0.6667, 0.6667, 0.147], ["Si", 0.8333, 0.0, 0.147], ["Si", 0.6667, 0.1667, 0.147], ["Si", 0.8333, 0.5, 0.147], ["Si", 0.0, 0.8333, 0.147], ["Si", 0.0, 0.3333, 0.147], ["C", 1.0, 0.5, 0.1591], ["C", 0.1667, 0.8333, 0.1591], ["C", 0.0, 0.0, 0.1591], ["C", 0.1667, 0.3333, 0.1591], ["C", 0.3333, 0.6667, 0.1591], ["C", 0.3333, 0.1667, 0.1591], ["C", 0.5, 0.5, 0.1591], ["C", 0.6667, 0.8333, 0.1591], ["C", 0.5, 1.0, 0.1591], ["C", 0.6667, 0.3333, 0.1591], ["C", 0.8333, 0.6667, 0.1591], ["C", 0.8333, 0.1667, 0.1591], ["Si", 1.0, 0.5, 0.1959], ["Si", 0.1667, 0.8333, 0.1959], ["Si", 0.0, 0.0, 0.1959], ["Si", 0.1667, 0.3333, 0.1959], ["Si", 0.3333, 0.6667, 0.1959], ["Si", 0.3333, 0.1667, 0.1959], ["Si", 0.5, 0.5, 0.1959], ["Si", 0.6667, 0.8333, 0.1959], ["Si", 0.5, 1.0, 0.1959], ["Si", 0.6667, 0.3333, 0.1959], ["Si", 0.8333, 0.6667, 0.1959], ["Si", 0.8333, 0.1667, 0.1959], ["C", 0.1667, 0.6667, 0.2082], ["C", 0.3333, 0.0, 0.2082], ["C", 0.1667, 0.1667, 0.2082], ["C", 0.3333, 0.5, 0.2082], ["C", 0.5, 0.8333, 0.2082], ["C", 0.5, 0.3333, 0.2082], ["C", 0.6667, 0.6667, 0.2082], ["C", 0.8333, 0.0, 0.2082], ["C", 0.6667, 0.1667, 0.2082], ["C", 0.8333, 0.5, 0.2082], ["C", 0.0, 0.8333, 0.2082], ["C", 0.0, 0.3333, 0.2082], ["H", 0.1667, 0.6667, 0.229], ["H", 0.3333, 0.0, 0.229], ["H", 0.1667, 0.1667, 0.229], ["H", 0.3333, 0.5, 0.229], ["H", 0.5, 0.8333, 0.229], ["H", 0.5, 0.3333, 0.229], ["H", 0.6667, 0.6667, 0.229], ["H", 0.8333, 0.0, 0.229], ["H", 0.6667, 0.1667, 0.229], ["H", 0.8333, 0.5, 0.229], ["H", 0.0, 0.8333, 0.229], ["H", 0.0, 0.3333, 0.229], ["O", 0.4937, 0.9686, 0.8839], ["O", 0.8092, 0.3181, 0.6206], ["Ca", 0.557, 0.9708, 0.8408], ["O", 0.0102, 0.5098, 0.567], ["Ca", 0.4627, 0.3253, 0.5911], ["B", 0.949, 0.7693, 0.8278], ["Ca", 0.911, 0.4649, 0.8377], ["Ca", 0.1087, 0.138, 0.6549], ["O", 0.3475, 0.9869, 0.8526], ["B", 0.1095, 0.1839, 0.8071], ["O", 0.5139, 0.507, 0.5655], ["O", 0.0239, 0.0104, 0.9678], ["O", 0.1587, 0.8477, 0.6951], ["Ca", 0.2489, 0.4698, 0.7549], ["O", 0.2426, 0.0806, 0.7705], ["O", 0.2361, 0.0991, 0.6842], ["B", 0.605, 0.8302, 0.6435], ["O", 0.1323, 0.8035, 0.9698], ["O", 0.647, 0.7696, 0.6252], ["O", 0.6488, 0.3134, 0.5666], ["O", 0.8613, 0.665, 0.9699], ["O", 0.3075, 0.6839, 0.6266], ["Ca", 0.9465, 0.6581, 0.7735], ["B", 0.9966, 0.2337, 0.954], ["Ca", 0.3939, 0.2881, 0.7083], ["B", 0.8922, 0.8571, 0.6474], ["O", 0.4916, 0.4638, 0.9685], ["B", 0.7483, 0.835, 0.8981], ["O", 0.3331, 0.6619, 0.9668], ["O", 0.2639, 0.2185, 0.6212], ["O", 0.3574, 0.0021, 0.5996], ["O", 0.6296, 0.3371, 0.9693], ["O", 0.1961, 0.3295, 0.5655], ["B", 0.372, 0.7421, 0.8122], ["O", 0.062, 0.6116, 0.8072], ["O", 0.4303, 0.7156, 0.8334], ["O", 0.3337, 0.3152, 0.7492], ["O", 0.645, 0.8301, 0.5652], ["O", 0.8466, 0.4911, 0.6541], ["B", 0.2891, 0.5196, 0.6905], ["Ca", 0.0192, 0.3179, 0.5855], ["O", 0.201, 0.8734, 0.5636], ["O", 0.3607, 0.1985, 0.9714], ["O", 0.6817, 0.9787, 0.6493], ["O", 0.6848, 0.7116, 0.9111], ["Ca", 0.8606, 0.8285, 0.9443], ["O", 0.4716, 0.3005, 0.9323], ["B", 0.8171, 0.0342, 0.6607], ["B", 0.943, 0.2281, 0.8325], ["B", 0.7561, 0.5152, 0.7154], ["O", 0.8053, 0.1828, 0.8414], ["O", 0.2813, 0.6105, 0.7961], ["B", 0.2507, 0.2147, 0.7665], ["O", 0.471, 0.9954, 0.5615], ["O", 0.9114, 0.1727, 0.6656], ["Ca", 0.1542, 0.0253, 0.5951], ["O", 0.9698, 0.1505, 0.8136], ["B", 0.2185, 0.9816, 0.7495], ["O", 0.6475, 0.414, 0.6249], ["B", 0.2161, 0.987, 0.6997], ["B", 0.2674, 0.3497, 0.6218], ["Ca", 0.2848, 0.8021, 0.9402], ["B", 0.9036, 0.6304, 0.6417], ["Ca", 0.4997, 0.6433, 0.9421], ["O", 0.0574, 0.3579, 0.8413], ["O", 0.2761, 0.0466, 0.7261], ["B", 0.5281, 0.8728, 0.8966], ["O", 0.3909, 0.8719, 0.8053], ["Ca", 0.3054, 0.4652, 0.8312], ["O", 0.1369, 0.3451, 0.6256], ["B", 0.6255, 0.4853, 0.808], ["Ca", 0.817, 0.8469, 0.589], ["Ca", 0.1306, 0.6777, 0.7206], ["Ca", 0.2534, 0.9887, 0.8138], ["B", 0.9935, 0.6659, 0.9589], ["O", 0.783, 0.2664, 0.9064], ["O", 0.9834, 0.659, 0.6205], ["O", 0.2442, 0.5365, 0.7146], ["O", 0.4007, 0.4707, 0.6206], ["Ca", 0.4651, 0.6502, 0.5903], ["O", 0.998, 0.0057, 0.5655], ["O", 0.9965, 0.5358, 0.9678], ["O", 0.338, 0.1336, 0.5633], ["O", 0.9086, 0.5015, 0.8821], ["Ca", 0.007, 0.4017, 0.6503], ["O", 0.8638, 0.1886, 0.9662], ["B", 0.1438, 0.5949, 0.7891], ["O", 0.3183, 0.6705, 0.5648], ["O", 0.8411, 0.6875, 0.5654], ["Ca", 0.8934, 0.1334, 0.8912], ["O", 0.6741, 0.8177, 0.9667], ["O", 0.5048, 0.4729, 0.8125], ["O", 0.3611, 0.4483, 0.6849], ["O", 0.1554, 0.2423, 0.7813], ["O", 0.8176, 0.1593, 0.5663], ["O", 0.2064, 0.1806, 0.8228], ["O", 0.0998, 0.5595, 0.7639], ["O", 0.9901, 0.8398, 0.8068], ["Ca", 0.0006, 0.7576, 0.8927], ["Ca", 0.2083, 0.1732, 0.9412], ["B", 0.3504, 0.9504, 0.8779], ["O", 0.6395, 0.4558, 0.7028], ["B", 0.3431, 0.6671, 0.6502], ["O", 0.8971, 0.9197, 0.8955], ["O", 0.8573, 0.9276, 0.6666], ["O", 0.6714, 0.9081, 0.889], ["O", 0.1306, 0.3082, 0.9675], ["O", 0.2473, 0.9004, 0.8962], ["B", 0.7569, 0.3944, 0.6331], ["B", 0.4913, 0.3306, 0.959], ["B", 0.3493, 0.0005, 0.5724], ["O", 0.9742, 0.9348, 0.6272], ["Ca", 0.6338, 0.1204, 0.5917], ["O", 0.1426, 0.84, 0.7541], ["O", 0.869, 0.5721, 0.7294], ["O", 0.8486, 0.7126, 0.653], ["O", 0.7484, 0.498, 0.8033], ["O", 0.4428, 0.7712, 0.9128], ["B", 0.846, 0.39, 0.8961], ["O", 0.0084, 0.2053, 0.9285], ["O", 0.4821, 0.9928, 0.9654], ["Ca", 0.8241, 0.5066, 0.586], ["O", 0.2423, 0.5755, 0.6694], ["Ca", 0.6071, 0.182, 0.9397], ["Ca", 0.1916, 0.7179, 0.5938], ["Ca", 0.5658, 0.5471, 0.6517], ["O", 0.9172, 0.6985, 0.8486], ["O", 0.4875, 0.7398, 0.6596], ["O", 0.001, 0.6937, 0.9319]]}, "definitions": "The barrier for holes is the channel's valence edge less the insulator's, and that for electrons is the insulator's conduction edge less the channel's. By our own rule, the glass's valence edge passes over one filled level for every 20 anions, which in oxides usually puts it 0.2 to 0.7 eV under the highest, and with nitrogen can put it further. Its conduction edge passes over up to as many empty levels that are spread over fewer than ten atoms.", "run_times": ["r²SCAN and HSE06 on the channel's crystal (8 atoms): 8 s on 16 vCPUs (Intel Xeon).", "melt, quench and vibrations of the glass with PET-MAD, 6 runs (126 atoms): 2,785 to 2,914 s each on 4 vCPUs (AMD EPYC).", "r²SCAN relaxation of the glass in the DFT code, 6 runs (126 atoms): 351 to 1,269 s each on 16 vCPUs (AMD EPYC).", "levels of the glass in the DFT code, once with HSE06 and twice with dielectric-dependent PBE0, 6 runs (126 atoms): 346 to 601 s each on 16 vCPUs (AMD EPYC, Intel Xeon).", "melt and quench of the insulator on the channel with PET-MAD, 10 runs (297 atoms): 1,559 to 2,600 s each on 16 vCPUs (AMD EPYC).", "r²SCAN relaxation of the stack in the DFT code, 10 runs (393 atoms): 287 to 951 s each on 16 vCPUs (AMD EPYC, Intel Xeon)."]}